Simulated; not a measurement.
{"formula": "Li2PtCl6", "space_group": "Pnnm", "property": "electric field gradients and quadrupole couplings", "method": {"name": "r²SCAN", "program": "dft", "known_error": "In our tests on 74 crystals, 83 quadrupole couplings of various elements lay typically 10% from the measured ones, and within 25% four times in five, though small ones can be far off."}, "notes": ["The gradients are for atoms at rest. Vzz is the tensor's principal value of largest size. A coupling is the size of eQVzz/h, for the isotope's tabulated quadrupole moment Q (Stone, IAEA, INDC(NDS)-0833, 2021). A site's number counts its element's sites in the structure's order.", "Spin–orbit coupling is left out, which can move the gradients at and beside Pt. In our tests it moved some heavy elements' by next to nothing, and Bi's in Bi₂Se₃ by over half.", "The remaining notes are on the crystal's structure and ground state.", "In our tests on compounds of Rh, Ir, Pd, Pt or Au with oxygen or a halogen, the gap in r²SCAN was typically 30 to 50% narrower than HSE06's, which may itself be too wide."], "caution": "The crystal's structure or ground state is in some doubt; see the notes after the results.", "structure": {"cell": {"a": 5.952, "b": 6.255, "c": 10.437}, "sites": [["Li", "4e", 0, 0, 0.1757], ["Pt", "2c", 0, 0.5, 0], ["Cl", "4g", 0.2264, 0.1953, 0], ["Cl", "8h", 0.2184, 0.6645, 0.1578]], "relaxed_in": "r²SCAN", "starting_structure": "a calculated one from the Alexandria database"}, "values": {"sites": {"Li": {"Vzz_1e21_V_per_m2": -0.053, "asymmetry": 0.06, "isotope": "7Li", "quadrupole_coupling_size_MHz": 0.052, "highest_NQR_line_MHz": 0.026}, "Pt": {"Vzz_1e21_V_per_m2": null}, "Cl1": {"Vzz_1e21_V_per_m2": 26.7, "asymmetry": 0.05, "Vzz_axis": "towards a neighbouring Pt", "isotope": "35Cl", "quadrupole_coupling_size_MHz": 52.7, "highest_NQR_line_MHz": 26.4}, "Cl2": {"Vzz_1e21_V_per_m2": 27.0, "asymmetry": 0.27, "Vzz_axis": "towards a neighbouring Pt", "isotope": "35Cl", "quadrupole_coupling_size_MHz": 53.4, "highest_NQR_line_MHz": 27.0}}}, "ground_state": {"method": "r²SCAN", "program": "dft", "energy_above_hull_meV_per_atom": 24, "magnetic_order": "none"}, "notes_on_the_results": {"notes": ["In 10²¹ V/m², Vzz comes out as −1.94 (asymmetry 0.22) at Pt. That isn't given as a value, since it's what is left of large parts that cancel, on which our codes have disagreed.", "By Löwdin's projections, Cl1's p orbital along the axis of Vzz holds 1.52 electrons, and the two across it 1.95 each on average; Cl2's p orbital along the axis of Vzz holds 1.52 electrons, and the two across it 1.96 each on average. These counts move charge from anions to cations, so they compare only between sites with like neighbours, and to about 0.03 electron. In our tests such counts followed large changes of a gradient, but not always those of about 10%.", "The remaining notes are on the crystal's structure and ground state.", "The crystal lies 24 meV per atom above another structure of this formula, one from our own calculations in space group R-3."]}, "run_times": {"this_property": ["r²SCAN single point with electric field gradients (18 atoms, 100 k-points): 23 s on 4 vCPUs (Intel Xeon).", "r²SCAN single point (18 atoms, 100 k-points): 37 s on 4 vCPUs (Intel Xeon).", "Together these used 4.0 vCPU-minutes."]}}